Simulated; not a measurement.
{"formula": "LaAgTe2", "space_group": "Amm2", "property": "effective masses", "method": {"name": "r²SCAN+rVV10 without spin–orbit coupling or phonons, as the bare bands' conductivity masses, averaged over each edge's carriers at 300 K", "program": "The DFT code and BoltzTraP2 26.3.1", "known_error": "In our tests against HSE06 with spin–orbit coupling, r²SCAN's mean masses were 8% off for the electrons of 12 semiconductors and 13% off for the holes of nine, which were mostly too light."}, "notes": ["A carrier's mass is the harmonic mean over directions.", "The distance to the next band is the least at one k-point, among the states within 0.1 eV of the edge.", "Spin–orbit coupling on its heavy atoms can change the masses markedly.", "Coordinates of k are in the reciprocal axes of the conventional cell.", "The remaining notes are on the crystal's structure and ground state.", "r²SCAN+rVV10 puts Cu's and Ag's filled d levels too high, so such a compound's gap is typically 0.6 to 1.1 eV too narrow, and can close."], "structure": {"cell": {"a": 4.861, "b": 4.272, "c": 12.321}, "sites": [["Ag", "2a", 0, 0, 0], ["La", "2b", 0.5, 0, 0.2102], ["Te", "2a", 0, 0, 0.6547], ["Te", "2b", 0.5, 0, 0.9035]], "relaxed_in": "r²SCAN+rVV10", "starting_structure": "a calculated one from the Alexandria database"}, "values": {"electron_mass_mₑ": 0.34, "electron_masses_by_direction_mₑ": {"along b": 0.18, "along a": 0.47, "along c": 0.92}, "electron_density_of_states_mass_mₑ": 0.41, "effective_density_of_conduction_states_at_300_K_per_cm3": 6.6e+18, "conduction_bottom_at": "zone-boundary point k = (0, 0, 1)", "distance_to_the_next_conduction_band_eV": 1.61, "hole_mass_mₑ": 0.53, "hole_masses_by_direction_mₑ": {"along c": 0.22, "along a": 1.2, "along b": 2.9}, "hole_density_of_states_mass_mₑ": 1.4, "effective_density_of_valence_states_at_300_K_per_cm3": 4e+19, "valence_top_at": "near k = (0.5, 0.11, 1)", "distance_to_the_next_valence_band_eV": 0.25}, "ground_state": {"method": "r²SCAN+rVV10", "program": "dft", "energy_above_hull_meV_per_atom": 109, "magnetic_order": "none"}, "notes_on_the_results": {"notes": ["The remaining notes are on the crystal's structure and ground state.", "Another structure of this formula, one from Alexandria in space group P2_1/c, lies 103 meV per atom below the crystal."]}, "run_times": {"this_property": ["r²SCAN+rVV10 single point with band energies, 4 runs (4 atoms, 200 k-points): from 10 s (bands at 1 k-point) to 27 s (bands at 252 k-points) on 4 vCPUs (Intel Xeon), summing to 67 s.", "r²SCAN+rVV10 single point with band energies, 3 runs (4 atoms, 200 k-points): from 8 s (bands at 287 k-points) to 13 s (bands at 320 k-points) on 16 vCPUs (Intel Xeon), summing to 33 s.", "BoltzTraP2, band interpolation and Boltzmann transport (4 atoms, 4 bands, 583 irreducible k-points): 36 s on 4 vCPUs (AMD EPYC).", "Together these used 16 vCPU-minutes."]}}